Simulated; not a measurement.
{"title": "On amorphous AlOF, one Al atom takes 1 H in exchange for the surface's halide", "sort": "ligand exchange", "process": "A model of a step in thermal atomic layer etching. Materials and reagents are varied systematically, so this pair needn't be a known or workable etch.", "surface": "amorphous AlOF. The reacting atom is one of the top Al atoms, chosen for its bonds to F. As prepared it has 4 F and 2 O as neighbours, of which 1 F is terminal. But the starting surface here is a rebuilt form that a search found, 0.21 eV below the prepared one in r²SCAN+rVV10, in which the Al atom has 4 F and 2 O as neighbours. An O and an F have also traded sites about 5 Å from that atom, which gives 0.05 eV of that gain.", "notation": "Each energy is that of its equation's right side less the left, so it's negative where energy is released. What isn't in square brackets is a gas.", "series": [{"series": "On fluorides and fluorinated surfaces, a metal atom takes 1 H in exchange for the surface's halide", "what_changes": "the surface", "here": "amorphous AlOF"}, {"series": "On amorphous AlOF, one Al atom takes 1 of an anionic ligand in exchange for the surface's halide", "what_changes": "the ligand", "here": "H"}, {"series": "On amorphous AlOF, one Al atom takes one H after another", "what_changes": "their number", "here": 1}], "method": {"slab": "The slab is the lowest of 16 melts that were quenched within about 25 ps by the learned potential PET-MAD with D3(BJ). Both its sides were relaxed in r²SCAN+rVV10 before its lowest atoms were held. For this record DFT relaxed all but the 50 held atoms of the slab's 108 (Al₃₆O₃₆F₃₆), in a periodic cell of 11.80 by 11.80 Å at 90° (1.39 nm²) that is 30 Å high.", "dft": "Plane-wave PAW DFT in our DFT code, with a cutoff of 570 eV (around which the plane waves fade out), the Γ point alone, Gaussian smearing of 0.02 eV and a dipole correction. Each gas is one molecule in a box, at the same cutoff. Structures were converged on r²SCAN+rVV10's own forces, to 0.03 eV/Å unless a doubt says otherwise, by our optimiser, in which a learned potential only chooses the next point. Each energy is then a single point with a search for lower electronic states, magnetic ones included. The values in HSE06-D3(BJ), rev-vdW-DF2, RPBE and ωB97M-V are such single points on r²SCAN+rVV10's structures, and not those methods' own minima or saddles. RPBE has no dispersion term, so can put a state that dispersion binds, as it does a large adsorbed molecule, far too high.", "search": "Each changed surface was searched with the potential PET-MAD-S 1.6, learned from r²SCAN without spin, with D3(BJ) added, in 432 to 672 relaxations from random starts, short hot dynamics, ligands placed anew and hops of anions. Only forms in which every ligand is whole and bonded to the reacting atom, and no other metal atom has moved by over 1.6 Å, were counted. Those counts include a deeper search, from new starts and with more moves of anions, for the starting surface, the surface with 1 H on its Al atom and 1 F fewer and the surface without its Al atom and 3 F. The prepared surface stays the start unless DFT puts another form over 0.1 eV lower. A further search began from a form of the state before that DFT had relaxed. The vacancy was also searched without the limit on moves. More starts were then made from these states' forms and their relatives' (with other ligands, or more or fewer, on this slab or a like one), and most were first relaxed and ranked with a second learned potential. Such a start led DFT to the given form of [the starting surface], [the surface with 1 H on its Al atom and 1 F fewer], [the surface without its Al atom and 3 F] and [the surface without its Al atom and 3 F, with its other metal atoms free to change sites]. This record's counts and times leave out that ranking, and the starts that weren't kept. Molecules' shapes and spins were searched with the learned potential OrbMol-v2. DFT relaxed the lowest one or few of each, and its own lowest is given. A lower form may exist."}, "known_errors": ["This sort missed our check against the temperatures at which chlorosilanes and TiCl₄ begin to etch fluoride powders, which tests only an order. Over 17 cases, the energy of an atom's whole removal from one flat face in r²SCAN+rVV10 put 28 of 38 like pairs (74%) in the measured order, where the mark was 75% and chance gives 50%. Those cases rest on seven slabs, and no other ligand or sort of surface was tested.", "A search with twice the effort and another seed led DFT to a form of one of the changed surfaces over 0.1 eV lower in 11 of 46 repeated cases (by up to 1.33 eV). Those repeats were made without any deeper search. On halides, slabs with 1.5 to 2.1 times the atoms changed 12 cases' energies by 0.076 eV on average (2.1% of their mean size), and by at most 0.22. VASP, on the same structures and where it found the same total moments, changed 26 cases' energies by 0.035 eV on average (1.3% of their mean size), and by at most 0.18. A finer k-mesh changed 24 cases' energies by 0.007 eV on average (0.2% of their mean size), and by at most 0.08.", "With two or more ligands on the atom, one search alone can miss a far lower form. ", "Molecules and crystals passed our check of the changes between like cases, against measured or tabulated enthalpies, which include the vibrations that these energies lack. r²SCAN+rVV10's mean errors, with their shares of the enthalpies' mean size, were 0.17 eV (5%) for 19 sublimations of halides, 0.10 eV (9%) for 13 gaseous dimers and adducts, 0.31 eV (33%) for 9 gas reactions that each exchange two to four F for Cl (half of it from InF₃ alone) and 0.33 eV (35%) for 4 reactions that form gaseous acetylacetonates. In the first two groups its values mostly lie above the enthalpies. On r²SCAN+rVV10's structures the four shares were 4, 8, 50 and 52% in HSE06-D3(BJ); 11, 10, 39 and 46% in rev-vdW-DF2; 43, 42, 41 and 53% in RPBE; 4, 5, 35 and 24% in ωB97M-V.", "Energies are electronic ones, extrapolated to no smearing, with no zero-point, thermal or entropy terms and no spin–orbit coupling. They hold for this slab and coverage, and the slab's size wasn't varied for this case.", "These are differences between minima. No barrier was calculated, nor any decomposition of the ligands, and each gas is the one written molecule, though some would condense or form larger ones."], "doubts": ["An amorphous surface has many unlike sites, and this is one site of one small model."], "values": [{"quantity": "energy to take up the last ligand from its acid", "definition": "[the starting surface] + H₂ → [the surface with 1 H on its Al atom and 1 F fewer] + HF", "eV": {"r²SCAN+rVV10": 1.97, "HSE06-D3(BJ)": 1.74, "rev-vdW-DF2": 1.8, "RPBE": 1.64, "ωB97M-V": 1.83}, "agreement": "The 4 methods with dispersion agree on the sign, and span 0.23 eV, or 12% of r²SCAN+rVV10's value. RPBE, without dispersion, has the same sign as r²SCAN+rVV10."}, {"quantity": "energy for the atom to leave with its ligands", "definition": "[the surface with 1 H on its Al atom and 1 F fewer] → [the surface without its Al atom and 3 F] + AlHF₂", "eV": {"r²SCAN+rVV10": 5.22, "HSE06-D3(BJ)": 4.94, "rev-vdW-DF2": 4.31, "RPBE": 2.59, "ωB97M-V": 5.09}, "agreement": "The 4 methods with dispersion agree on the sign, and span 0.91 eV, or 17% of r²SCAN+rVV10's value. RPBE, without dispersion, has the same sign as r²SCAN+rVV10."}, {"quantity": "energy for the atom to leave as its plain halide", "definition": "[the starting surface] → [the surface without its Al atom and 3 F] + AlF₃", "eV": {"r²SCAN+rVV10": 5.57, "HSE06-D3(BJ)": 5.24, "rev-vdW-DF2": 4.59, "RPBE": 2.79, "ωB97M-V": 5.41}, "agreement": "The 4 methods with dispersion agree on the sign, and span 0.98 eV, or 18% of r²SCAN+rVV10's value. RPBE, without dispersion, has the same sign as r²SCAN+rVV10."}, {"quantity": "energy of the whole removal from this site", "definition": "[the starting surface] + H₂ → [the surface without its Al atom and 3 F] + AlHF₂ + HF", "eV": {"r²SCAN+rVV10": 7.19, "HSE06-D3(BJ)": 6.68, "rev-vdW-DF2": 6.11, "RPBE": 4.22, "ωB97M-V": 6.92}, "agreement": "The 4 methods with dispersion agree on the sign, and span 1.08 eV, or 15% of r²SCAN+rVV10's value. RPBE, without dispersion, has the same sign as r²SCAN+rVV10."}, {"quantity": "energy of the vacancy's healing", "definition": "[the surface without its Al atom and 3 F] → [the surface without its Al atom and 3 F, with its other metal atoms free to change sites]", "eV": {"HSE06-D3(BJ)": -0.72, "rev-vdW-DF2": -0.57, "RPBE": -0.14, "ωB97M-V": -0.73}}, {"quantity": "dimerisation energy of the product", "definition": "2 AlHF₂ → (AlHF₂)₂", "eV": {"r²SCAN+rVV10": -2.13, "HSE06-D3(BJ)": -1.97, "rev-vdW-DF2": -1.81, "RPBE": -1.52, "ωB97M-V": -2.0}, "agreement": "The 4 methods with dispersion agree on the sign, and span 0.32 eV, or 15% of r²SCAN+rVV10's value. RPBE, without dispersion, has the same sign as r²SCAN+rVV10."}, {"quantity": "energy to take up the last ligand from another reagent", "definition": "[the starting surface] + SiH₄ → [the surface with 1 H on its Al atom and 1 F fewer] + SiH₃F", "eV": {"r²SCAN+rVV10": 0.81, "HSE06-D3(BJ)": 0.75, "rev-vdW-DF2": 0.7, "RPBE": 0.66, "ωB97M-V": 0.73}, "agreement": "The 4 methods with dispersion agree on the sign, and span 0.11 eV, or 14% of r²SCAN+rVV10's value. RPBE, without dispersion, has the same sign as r²SCAN+rVV10."}, {"quantity": "energy of the whole removal from this site by that reagent", "definition": "[the starting surface] + SiH₄ → [the surface without its Al atom and 3 F] + AlHF₂ + SiH₃F", "eV": {"r²SCAN+rVV10": 6.03, "HSE06-D3(BJ)": 5.68, "rev-vdW-DF2": 5.0, "RPBE": 3.25, "ωB97M-V": 5.82}, "agreement": "The 4 methods with dispersion agree on the sign, and span 1.03 eV, or 17% of r²SCAN+rVV10's value. RPBE, without dispersion, has the same sign as r²SCAN+rVV10."}], "notes": ["Around the vacancy, 1 of the surface's own O has changed site. That state's energy includes this, on which the methods can differ much.", "The energies of leaving and removal are to the vacancy at the atom's own site. Adding the energy of healing gives them once its neighbours have moved."], "states": {"about": "All of these are r²SCAN+rVV10's, unless a key names another method. An atom's number is its place in the cell, and a bonded neighbour is any atom within about 1.3 times the sum of the covalent radii. A slab's gap and edges are those of the whole thin slab at its k-points, surface states and underside included, so they aren't the material's own. Where a molecule has no bound empty level, its LUMO is a state of its box. The dipole is the whole cell's, and is positive where its positive end is on top. Numbers differ from state to state. Positions are those of the reacting atom, its ligands and their bonded neighbours, or of the atoms around a vacancy, with the vacuum along +z.", "each": [{"state": "the starting surface", "formula": "Al₃₆O₃₆F₃₆", "other_starts_relaxed_by_dft_lie_higher_by_eV": [0.05, 0.17, 0.21], "bonded_neighbours_Å": {"Al1": "F51 1.67, F59 1.93, F38 1.97, F57 2.10, O92 1.83, O83 1.92"}, "bonds_that_tie_it_to_the_surface_Å": {"Al1": [1.83, 1.92, 1.93, 1.97, 2.1]}, "bader_charges_e": {"Al1": 2.63}, "gap_eV": {"r²SCAN+rVV10": 4.72, "HSE06-D3(BJ)": 5.81}, "band_edges_from_the_vacuum_eV": {"r²SCAN+rVV10": {"highest_filled": -8.17, "lowest_empty": -3.46}, "HSE06-D3(BJ)": {"highest_filled": -9.03, "lowest_empty": -3.23}}, "dipole_e_Å": -0.18, "positions_Å": "Al1 8.30 4.44 13.32; F38 10.25 4.76 13.24; F51 8.59 3.05 14.20; F57 8.59 6.01 14.68; F59 6.50 4.71 13.95; O83 7.48 3.70 11.75; O92 8.21 5.95 12.31"}, {"state": "the surface with 1 H on its Al atom and 1 F fewer", "formula": "Al₃₆HO₃₆F₃₅", "other_starts_relaxed_by_dft_lie_higher_by_eV": [0.09, 0.09, 0.26, 0.36, 0.54, 0.54], "bonded_neighbours_Å": {"Al1": "H108 1.57, O91 1.82, O82 1.88, F58 1.95, F38 2.02"}, "bonds_that_tie_it_to_the_surface_Å": {"Al1": [1.82, 1.88, 1.95, 2.02]}, "ligands'_bonds_to_metal_atoms_Å": ["H: H108–Al1 1.57"], "rise_from_its_starting_place_Å": -0.06, "bader_charges_e": {"Al1": 2.53, "H108": -0.73}, "gap_eV": {"r²SCAN+rVV10": 4.77, "HSE06-D3(BJ)": 5.86}, "band_edges_from_the_vacuum_eV": {"r²SCAN+rVV10": {"highest_filled": -8.12, "lowest_empty": -3.35}, "HSE06-D3(BJ)": {"highest_filled": -8.98, "lowest_empty": -3.12}}, "dipole_e_Å": -0.14, "positions_Å": "Al1 8.30 4.35 13.27; F38 10.28 4.78 13.27; F58 6.54 4.77 13.97; O82 7.46 3.68 11.72; O91 8.23 5.91 12.33; H108 8.60 3.13 14.21"}, {"state": "H₂", "formula": "H₂", "bonded_neighbours_Å": {"H1": "H2 0.74"}, "bader_charges_e": {"H1": 0.0, "H2": 0.0}}, {"state": "HF", "formula": "HF", "bonded_neighbours_Å": {"H1": "F2 0.92"}, "bader_charges_e": {"H1": 0.72, "F2": -0.72}}, {"state": "the surface without its Al atom and 3 F", "formula": "Al₃₅O₃₆F₃₃", "other_starts_relaxed_by_dft_lie_higher_by_eV": [0.07, 0.2, 0.29, 0.48], "bonded_neighbours_Å": {"F53": "Al2 1.87, Al7 2.02, Al22 2.11", "F55": "Al20 1.65", "O79": "Al6 1.68, Al22 1.73", "F37": "Al30 1.81, Al2 2.04", "Al22": "O79 1.73, O78 1.76, O81 1.82, O70 1.88, F53 2.11", "Al2": "O77 1.79, O100 1.83, O98 1.85, F53 1.87, F37 2.04", "Al30": "O94 1.76, O83 1.76, F37 1.81, F41 1.97, F54 2.11", "Al7": "O77 1.74, O97 1.76, O70 1.77, O83 1.82, F53 2.02"}, "gap_eV": {"r²SCAN+rVV10": 4.29, "HSE06-D3(BJ)": 5.41}, "dipole_e_Å": -0.19, "positions_Å": "Al2 20.20 7.27 13.61; Al7 21.09 7.03 10.95; Al22 18.78 5.18 10.91; Al30 23.31 5.81 12.74; F37 21.96 6.26 13.87; F53 20.14 5.91 12.34; F55 18.23 4.63 14.16; O79 19.24 3.65 11.57"}, {"state": "AlHF₂", "formula": "AlHF₂", "bonded_neighbours_Å": {"Al1": "H2 1.56, F4 1.64, F3 1.64"}, "bader_charges_e": {"Al1": 2.47, "H2": -0.71, "F3": -0.88, "F4": -0.88}, "homo_lumo_gap_eV": {"r²SCAN+rVV10": 7.74, "HSE06-D3(BJ)": 8.41}, "positions_Å": "Al1 7.79 8.23 8.02; H2 7.16 8.64 9.38; F3 8.86 6.99 7.92; F4 7.42 9.01 6.63"}, {"state": "AlF₃", "formula": "AlF₃", "bonded_neighbours_Å": {"Al1": "F4 1.63, F3 1.63, F2 1.63"}, "bader_charges_e": {"Al1": 2.6, "F4": -0.87}}, {"state": "the surface without its Al atom and 3 F, with its other metal atoms free to change sites", "formula": "Al₃₅O₃₆F₃₃", "other_starts_relaxed_by_dft_lie_higher_by_eV": [0.17, 0.2, 0.35, 0.63, 0.95, 1.04], "bonded_neighbours_Å": {"Al34": "F50 1.65, O79 1.75, O88 1.78, O98 1.83", "F50": "Al34 1.65", "O88": "Al34 1.78, Al7 1.92, Al2 2.00, Al22 2.03", "O79": "Al34 1.75, Al6 1.76, Al22 1.91", "Al2": "O77 1.76, O98 1.86, O88 2.00, F54 1.80, F37 1.88", "F37": "Al30 1.85, Al2 1.88", "Al20": "F40 1.66, O81 1.78, O86 1.79, O98 1.84", "Al30": "O83 1.74, O94 1.74, F37 1.85, F41 1.93, F55 2.10"}, "gap_eV": {"r²SCAN+rVV10": 4.68, "HSE06-D3(BJ)": 5.76}, "dipole_e_Å": -0.18}, {"state": "(AlHF₂)₂", "formula": "Al₂H₂F₄", "bonded_neighbours_Å": {"Al1": "H2 1.55, F3 1.64, F4 1.81, F8 1.81", "Al5": "H6 1.55, F7 1.64, F4 1.81, F8 1.81"}, "bader_charges_e": {"Al1": 2.51, "Al5": 2.51, "H6": -0.73, "F8": -0.91}}, {"state": "SiH₄", "formula": "SiH₄", "bonded_neighbours_Å": {"Si1": "H2 1.48, H4 1.48, H3 1.48, H5 1.48"}, "bader_charges_e": {"Si1": 2.77, "H5": -0.69}}, {"state": "SiH₃F", "formula": "SiH₃F", "bonded_neighbours_Å": {"Si1": "H3 1.48, H2 1.48, H4 1.48, F5 1.60"}, "bader_charges_e": {"Si1": 2.96, "H4": -0.7, "F5": -0.87}}]}, "run_times": ["r²SCAN+rVV10 relaxation in our DFT code, with the learned potential PET-MAD choosing the steps, 23 runs (104 to 108 atoms): 40 to 246 s each on 16 vCPUs (AMD EPYC, AMD EPYC 9755, Intel Xeon, Intel Xeon 6975P-C).", "r²SCAN+rVV10 single point in our DFT code, with a search for lower electronic states, 23 runs (104 to 108 atoms): 44 to 262 s each on 16 vCPUs (AMD EPYC, AMD EPYC 9755, Intel Xeon).", "search for low forms with the learned potential PET-MAD and D3(BJ), 9 runs (104 to 108 atoms): 757 to 4,035 s each on 16 vCPUs (AMD EPYC).", "search for low forms with the learned potential PET-MAD and D3(BJ) (108 atoms): 3,454 s on 32 vCPUs (AMD EPYC).", "rev-vdW-DF2 single point in our DFT code, with a search for lower electronic states, 4 runs (104 to 108 atoms): 74 to 82 s each on 16 vCPUs (AMD EPYC 9755).", "RPBE single point in our DFT code, with a search for lower electronic states, 4 runs (104 to 108 atoms): 40 to 48 s each on 16 vCPUs (AMD EPYC 9755).", "HSE06-D3(BJ) single point in our DFT code, with a search for lower electronic states, 4 runs (104 to 108 atoms): 12 to 19 s each on one H100.", "ωB97M-V single point in our DFT code, with a search for lower electronic states, 4 runs (104 to 108 atoms): 27 to 35 s each on one H100.", "search for a molecule's low forms with the learned potential OrbMol-v2, 7 runs (2 to 7 atoms): 13 to 25 s each on 8 vCPUs (AMD EPYC).", "r²SCAN+rVV10 relaxation of a molecule in our DFT code, with the learned potential OrbMol-v2 choosing the steps, 7 runs (2 to 8 atoms): 10 to 87 s each on 16 vCPUs (AMD EPYC, Intel Xeon).", "r²SCAN+rVV10 single point of a molecule in our DFT code, with a search for lower electronic states, 7 runs (2 to 8 atoms): 29 to 86 s each on 8 vCPUs (AMD EPYC, Intel Xeon).", "rev-vdW-DF2 single point of a molecule in our DFT code, with a search for lower electronic states, 7 runs (2 to 8 atoms): 16 to 55 s each on 8 vCPUs (AMD EPYC, Intel Xeon).", "RPBE single point of a molecule in our DFT code, with a search for lower electronic states, 7 runs (2 to 8 atoms): 8 to 28 s each on 8 vCPUs (AMD EPYC, Intel Xeon).", "HSE06-D3(BJ) single point of a molecule in our DFT code, with a search for lower electronic states, 6 runs (2 to 5 atoms): 19 to 44 s each on 8 vCPUs (AMD EPYC, Intel Xeon).", "ωB97M-V single point of a molecule in our DFT code, with a search for lower electronic states, 6 runs (2 to 5 atoms): 63 to 215 s each on 8 vCPUs (AMD EPYC, Intel Xeon).", "HSE06-D3(BJ) single point of a molecule in our DFT code, with a search for lower electronic states (8 atoms): 63 s on 16 vCPUs (Intel Xeon).", "ωB97M-V single point of a molecule in our DFT code, with a search for lower electronic states (8 atoms): 120 s on 16 vCPUs (AMD EPYC)."]}